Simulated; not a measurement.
{"formula": "Cs2Co3FeF12", "space_group": "R-3m", "property": "relaxed structure and formation energy", "method": {"name": "r²SCAN+U (U = 2.3 eV on Co and 2.5 eV on Fe)", "program": "dft", "known_error": "On oxides and halides with a U in our tests, it missed measured formation enthalpies by 0.03 eV per atom and volumes by 1% on average. Its competing phases and elements may have used any of our builds. Put on one zero, their energies agreed within 0.13 meV per atom in nine of ten, but about one magnetic run in fifty ended in another state."}, "notes": ["A learned potential took the relaxation's first steps, and DFT finished it. No distortion of lower symmetry was looked for, except any that an order of spins or orbitals brings, so the crystal may be unstable against one.", "The hull is built from a list of measured and predicted phases of these elements, in the same method. Most of those were relaxed by a learned potential and then loosely by DFT, which in a few left the potential's cell as it was.", "The energies of the metals with a U, and of O₂, F₂ and Cl₂, each have a shift that is fitted to measured formation enthalpies.", "In our tests on fluorides of Cr and Co, the method favoured the metal's higher valence by about 0.2 eV per metal atom, which bears on the energy above the hull.", "The states at the Fermi level are averaged over about 0.1 eV.", "A label such as F1 counts that element's sites, in the structure's order.", "The formation energy is relative to bcc Cs, Co's fitted energy, Fe's fitted energy and F₂'s fitted energy.", "Our list of phases has no other structure of this formula, so none was compared.", "r²SCAN+U can choose the wrong magnetic order, or give one to a crystal that really has none."], "caution": "Some of these results are doubtful; see the notes after them.", "structure": {"cell": {"a": 7.312, "c": 18.201}, "sites": [["Cs", "6c", 0, 0, 0.378], ["Co", "9d", 0.5, 0, 0.5], ["Fe", "3a", 0, 0, 0], ["F", "18h", 0.1264, 0.8736, 0.9405], ["F", "18h", 0.1293, 0.8707, 0.191]], "relaxed_in": "r²SCAN+U (U = 2.3 eV on Co and 2.5 eV on Fe)", "before_relaxation": {"source": "a guess, made by putting other elements into another crystal's structure, and relaxing or resizing it with learned potentials", "space_group": "R-3m", "cell": {"a": 7.233, "c": 18.069}, "sites": [["Cs", "6c", 0, 0, 0.3822], ["Co", "9d", 0.5, 0, 0.5], ["Fe", "3a", 0, 0, 0], ["F", "18h", 0.1288, 0.8712, 0.9399], ["F", "18h", 0.1295, 0.8705, 0.1883]]}}, "values": {"formation_energy_eV_per_atom": -2.592, "energy_above_hull_meV_per_atom": 1, "band_gap_eV": 0.0, "states_at_fermi_level_per_eV_per_atom": 0.14, "unenhanced_sommerfeld_coefficient_mJ_per_K2_per_mol_of_atoms": 0.32, "density_g_per_cm3": 4.29, "volume_Å3_per_atom": 15.61, "magnetic_order": "ferrimagnetic", "kind_of_order_is_decided_in_this_method": true, "net_moment_μB_per_formula_unit": 5.0, "dimensions_of_bonding": 3, "is_polar": false, "nearest_neighbours_Å": {"Fe–F": 1.93, "Co–F": 1.97, "Cs–F": 3.14}, "neighbours": {"Cs": "18 F (6 at 3.14 to 3.24 and 12 at 3.70 to 3.78 Å)", "Co": "6 F (4 at 1.97 and 2 at 2.02 Å) [CoF₆ octahedron]", "Fe": "6 F at 1.93 Å [FeF₆ octahedron]", "F1": "1 Fe at 1.93 Å, 1 Co at 2.02 Å (Fe–F–Co 139°) and 3 Cs (1 at 3.24 and 2 at 3.70 Å)", "F2": "2 Co at 1.97 Å (136° apart) and 1 Cs at 3.14 Å"}, "shortest_distances_of_other_pairs_Å": {"Co–Co": 3.66, "Co–Fe": 3.7}, "lowest_mixture_of_other_formulas": [{"formula": "CsCo2F6", "space_group": "Imma", "share_of_atoms": 0.5, "formation_energy_eV_per_atom": -2.489, "structure_is_by_analogy": true}, {"formula": "CsCoFeF6", "space_group": "Imma", "share_of_atoms": 0.5, "formation_energy_eV_per_atom": -2.698, "structure_is_from": "the Materials Project"}], "energy_above_that_mixture_meV_per_atom": 1}, "notes_on_the_results": {"notes": ["Through its 6 F, Co shares corners with 4 Co (Co–F–Co 136°) and 2 Fe. Through its 6 F, Fe shares corners with 6 Co. That count leaves out Cs.", "The relaxed crystal is itself among the listed phases, one built by analogy with a form of Cs₂Cu₃FeF₁₂.", "Occupations of the d shells' natural orbitals, out of 1 for each spin, with U = 2.3 eV on Co and 2.5 eV on Fe: Co, majority 1.00 × 4, 0.99 and minority 1.00, 0.73, 0.13, 0.11, 0.04; Fe, majority 0.99 × 5 and minority 0.21 × 2, 0.08 × 3.", "The electrons with a U may settle in several states, and this is the lowest that a search found in this cell.", "Any gap is under 0.05 eV. Its Fermi level lies about 0.3 eV below a gap of about 1.6 eV, with 1 hole between them for every 18 atoms.", "The crystal comes out as a metal with its U, which suits insulators: a U favours moments, and an order of charges or orbitals that would open a gap can be missed."]}, "run_times": {"relaxation_and_ground_state": ["The learned potential PET-OMat, first guess at the structure, which DFT may not use (18 atoms): 11 s on 4 vCPUs (AMD EPYC).", "r²SCAN+U single point (18 atoms, 50 k-points, spin-polarised): 71 s on 4 vCPUs (Intel Xeon).", "r²SCAN+U search for the lowest filling of the orbitals, 2 runs (18 atoms, 2×2×2 k-mesh, spin-polarised, light settings): 2.1 to 12 min each on 4 vCPUs (Intel Xeon).", "r²SCAN+U single point, 7 runs (18 atoms): from 18 s (25 k-points, spin-polarised, light settings) to 51 s (98 k-points, spin-polarised, light settings) on 4 vCPUs (Intel Xeon), summing to 3.8 min.", "r²SCAN+U single point, 9 runs (spin-polarised): from 17 s (18 atoms, 98 k-points, light settings) to 1.9 min (36 atoms, 64 k-points, light settings) on 16 vCPUs, summing to 7.1 min.", "r²SCAN+U relaxation, 2 runs (18 atoms, spin-polarised): 32 s (5×5×5 k-mesh, 5 steps) and 1.7 min (7×7×7 k-mesh, 6 steps) on 16 vCPUs.", "r²SCAN+U single point with band energies, 2 runs (18 atoms, 7×7×7 k-mesh, spin-polarised): 27 s (bands at 103 k-points) and 34 s (bands at 15 k-points) on 16 vCPUs (Intel Xeon).", "Together these used 4.0 vCPU-hours."]}}